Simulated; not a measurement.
{"formula": "Sc2MgPt4Ga", "space_group": "P4/mmm", "property": "orbital make-up of the electronic states", "method": {"name": "r²SCAN, with Löwdin's projections of the states", "program": "our DFT code", "known_error": "In our tests on 61 crystals, our DFT code and VASP agreed within 0.05 eV on a centre and 1 point on a share nine times in ten, but another choice of orbitals often changes a share by 10 to 60% of itself, and typically moves a centre by 0.1 eV, or by 0.3 for an early metal's d and 0.7 for a metal's p."}, "notes": ["Our DFT code projects the states on free atoms' orbitals, made orthogonal by Löwdin's method, and our own script averages over energy, so counts and shares are approximate.", "A shell's centre is the mean energy of the middle 80% of its filled states, over all its element's atoms, and its marks are the means around their 10% and 90% points. Its count includes its share of the bonds, so a formally empty shell has one too.", "Energies are from the Fermi level, and states are counted down to −12 eV, or −17 for Sc 3d, Ga 4s and Ga 4p. A shell may have gaps between its marks, so its centre is a mean and needn't be a level. Weight in a distant band can pull a mark far out, and the centre too.", "Densities of states are of both spins, and are converged to about 5%, except beside narrow peaks and in dips. Those at the Fermi level are averaged over about 0.1 eV, so beside a steep edge they take in its tail.", "The rest of the states lies in shells that aren't named, such as most elements' outer s, or in no orbital, as between the atoms. Most metals' empty p shells aren't projected on, so their neighbours' counts and shares take in part of that weight.", "The d shell of Sc is wide enough to take in part of the neighbours' states, so its weight in the filled states and at the Fermi level can be too high.", "These states are calculated without spin–orbit coupling, which would split Pt 5d."], "caution": "The crystal's structure or ground state is in some doubt; see the notes after the results.", "structure": {"cell": {"a": 4.71, "c": 5.879}, "sites": [["Sc", "1a", 0, 0, 0], ["Sc", "1d", 0.5, 0.5, 0.5], ["Mg", "1b", 0, 0, 0.5], ["Pt", "4i", 0, 0.5, 0.2472], ["Ga", "1c", 0.5, 0.5, 0]], "relaxed_in": "r²SCAN", "starting_structure": "a calculated one from the Open Quantum Materials Database"}, "values": {"filled_shells": {"Sc 3d": {"electrons_per_atom": 1.9, "centre_eV": -3.18, "lower_mark_eV": -5.8, "upper_mark_eV": -0.4}, "Pt 5d": {"electrons_per_atom": 9.1, "centre_eV": -3.74, "lower_mark_eV": -5.3, "upper_mark_eV": -2.2}, "Ga 4s": {"electrons_per_atom": 1.3, "centre_eV": -7.21, "lower_mark_eV": -9.2, "upper_mark_eV": -1.6}, "Ga 4p": {"electrons_per_atom": 2.5, "centre_eV": -4.03, "lower_mark_eV": -6.7, "upper_mark_eV": -0.6}}, "states_at_the_fermi_level_per_eV_per_atom": 0.35, "mean_states_per_eV_per_atom_in_ranges_from_the_fermi_level": {"−1.5 to 0 eV": 0.35, "−0.3 to 0 eV": 0.36, "0 to 0.3 eV": 0.39, "0 to 1.5 eV": 0.48}, "shares_at_the_fermi_level_percent": {"Sc 3d": 36, "Pt 5d": 25, "Ga 4p": 12, "Ga 4s": 2, "the rest": 25}, "states_at_the_fermi_level_per_eV_per_atom_of_its_element": {"Sc 3d": 0.51, "Pt 5d": 0.18, "Ga 4s": 0.059, "Ga 4p": 0.34}}, "ground_state": {"method": "r²SCAN", "program": "our DFT code", "energy_above_hull_meV_per_atom": 44, "magnetic_order": "none"}, "notes_on_the_results": {"notes": ["Within 1.5 eV of the Fermi level the density of states, per eV and atom and averaged over about 0.1 eV, is highest (0.60) at +1.10 eV. Within 1.5 eV of the Fermi level it is lowest (0.32) at the upper end of that range.", "The remaining notes are on the crystal's structure and ground state.", "Started from a learned potential's guess instead, DFT relaxes the crystal into another form, with space group P4/mmm and 16.10 Å³ per atom, which is 6 meV per atom lower, and which the energy above the hull doesn't count."]}, "run_times": {"this_property": ["Our DFT code, r²SCAN single point with density of states (8 atoms, 384 k-points, 2,156-point k-mesh for the density of states): 15 s on 16 vCPUs (AMD EPYC)."]}}